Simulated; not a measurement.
{"formula": "Y2Si", "space_group": "Cmcm", "property": "optical response and colour of a metal", "method": {"name": "r²SCAN", "program": "dft", "known_error": "In our tests on 21 metals, its reflectance near 633 nm missed the measured one by 4 percentage points in the median, but by 19 to 28 in copper, TiN and AuAl₂, and in an earlier test by 38 in VN."}, "notes": ["The spectrum is that of independent particles, without local fields or spin–orbit coupling. The free electrons' damping isn't calculated, but taken as 0.1 eV. The transitions between bands are smeared by 0.1 eV, and their lifetimes, which would smooth peaks and dips, are left out.", "A reflectance is a flat surface's at normal incidence, and the colour is that of its mirror reflection in daylight. They and ε are means over polarisations. The film is free-standing and has that mean ε, and the sunlight is AM1.5G. The sphere is far smaller than the wavelength, and a value for a range is a mean over photon energy. The dip is the lowest clear local minimum from 390 to 750 nm, and its place is only rough.", "The lowest plasmon is taken as the first energy at which ε₁ rises through zero with an ε₂ under 2, or under 5 if that zero is sharp. The strongest peak of energy loss can lie far higher. Over 8 eV ε₁ often grazes zero, so the plasmon can be many eV wide, and another zero could have counted. Its energy hasn't been tested against measurement."], "values": {"unscreened_plasma_energy_of_free_electrons_eV": 1.75, "least_unscreened_plasma_energy_over_polarisations_eV": 1.48, "polarisation_of_plasmon_and_onset": "along a", "lowest_plasmon_eV": 13.97, "interband_onset_eV": null, "reflectance_percent": {"450 nm": 48, "550 nm": 55, "633 nm": 48, "650 nm": 46}, "permittivity_at_633_nm": {"ε1": 7.9, "ε2": 19}, "dip_in_reflectance": {"wavelength_nm": 740, "reflectance_percent": 43}, "interband_ε2": {"0.5 eV": 31, "0.75 eV": 30, "1 eV": 27, "1.25 eV": 28, "1.5 eV": 17, "2 eV": 20, "3 eV": 11, "5 eV": 7.5}, "colour_CIELAB": {"L*": 78, "a*": -5, "b*": 4, "C*": 7}, "sunlight_absorbed_by_an_opaque_piece_percent": 49, "daylight_through_a_10_nm_film_percent": 23, "width_of_hyperbolic_range_eV": 0.0, "absorption_of_a_small_sphere_in_water_um2_per_um3": {"400 to 700 nm": 17, "700 to 1350 nm": 5.9}, "mean_interband_ε2_from_800_to_2500_nm": 27}, "structure": {"cell": {"a": 4.187, "b": 11.658, "c": 6.424}, "sites": [["Y", "4a", 0, 0, 0], ["Y", "4c", 0, 0.29, 0.25], ["Si", "4c", 0, 0.6151, 0.25]], "relaxed_in": "r²SCAN", "starting_structure": "a calculated one from the Alexandria database"}, "ground_state": {"method": "r²SCAN", "program": "dft", "energy_above_hull_meV_per_atom": 79, "magnetic_order": "none"}, "notes_on_the_results": {"notes": ["The free electrons' plasma energy is 1.75 eV (2.0 along a, 1.7 along b and 1.5 along c). The plasmon is given for light polarised along a, where the crystal conducts best. That polarisation's ε₁ first rises through zero at 0.35 eV, but with an ε₂ of 51 that is too damped to count as a plasmon. The lowest zero that is sharp, or has little loss, is the plasmon at 13.97 eV.", "Up to 8 eV, the mean ε₂ of the transitions between bands has a local peak of 22 at 2.2 eV. For light polarised along a, the ε₂ of the transitions between bands is already over 1 at 0.3 eV, the lowest energy that is looked at, so no onset is given. A clear window, in which it stays under 1 just above the plasmon, is looked for only where the plasmon lies under 5 eV.", "At 633 nm, by axis, ε is 11 + 13i along a, 7.3 + 23i along b and 5.6 + 20i along c. Depending on the polarisation, it reflects 41% along a, 52% along b and 50% along c, a contrast of 11 points.", "Between 0.5 and 5 eV, a small sphere of it in water absorbs with its most prominent peak at 1.56 eV, where its cross-section for each volume is 9.3 μm² per μm³ and ε is 2.2 + 13i for the polarisation that absorbs most. By 5 eV that cross-section has risen further, to 60. The sphere's plasmon needs ε₁ near −3.5 and a small ε₂.", "From 3.65 eV to 5.17 eV, ε₁ is negative for one polarisation and positive for another, and that is the widest of several such stretches. But to count as hyperbolic it has to be larger in size than ε₂ in both, and no such range is 0.05 eV wide. Within that stretch it comes nearest at 3.94 eV, where ε is 1.8 + 5.9i along a, −1.8 + 6.0i along b and −0.31 + 7.7i along c."]}, "run_times": {"this_property": ["r²SCAN single point with independent-particle optics (6 atoms, 384 k-points, 64 empty bands): 5.1 min on 4 vCPUs (AMD EPYC)."]}}